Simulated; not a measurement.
{"formula": "Pb3P2S8", "space_group": "P2_13", "property": "Bader charges", "method": {"name": "r²SCAN+rVV10, with Bader's analysis of the density", "program": "our DFT code", "known_error": "In our tests on over 100 crystals, our DFT code's and VASP's mean charges of an element differed by 0.01 e in the median, and by about 0.3 e at most, in perchlorates, where our DFT code's match a calculation with all the electrons."}, "notes": ["Sites are numbered by element in the order of the structure's list, and are given only where an element's atoms differ by 0.05 e or more.", "A Bader charge is not an oxidation state: in a salt it's usually smaller, and in an alloy it also counts how the atoms share the space.", "Our own script averages the atoms' charges, and gives any maximum of the density on a bond between two like atoms of a non-metal or metalloid to those atoms.", "The values leave out spin–orbit coupling.", "The remaining notes are on the crystal's structure and ground state.", "The gap in r²SCAN+rVV10 is typically 20 to 30% too narrow, by our tests.", "With spin–orbit coupling a gap in r²SCAN+rVV10 is usually too narrow, so it needn't be nearer the real one than the gap without."], "caution": "The crystal's structure or ground state is in some doubt; see the notes after the results.", "values": {"mean_charges_e": {"Pb": 1.17, "P": 1.54, "S": -0.82}, "charges_of_unlike_sites_e": {"S1": -0.84, "S2": -0.79, "S3": -0.84, "S4": -0.82}, "mean_basin_volumes_Å3": {"Pb": 25.2, "P": 10.1, "S": 28.0}}, "structure": {"cell": {"a": 10.931}, "sites": [["Pb", "12b", 0.0071, 0.2753, 0.8878], ["P", "4a", 0.4014, 0.4014, 0.4014], ["P", "4a", 0.6765, 0.6765, 0.6765], ["S", "4a", 0.2936, 0.2936, 0.2936], ["S", "4a", 0.7864, 0.7864, 0.7864], ["S", "12b", 0.0081, 0.745, 0.342], ["S", "12b", 0.0197, 0.701, 0.0377]], "relaxed_in": "r²SCAN+rVV10", "starting_structure": "a calculated one from the Materials Project"}, "ground_state": {"method": "r²SCAN+rVV10", "program": "our DFT code", "energy_above_hull_meV_per_atom": 0, "magnetic_order": "none"}, "notes_on_the_results": {"notes": ["The basins leave out 2% of the cell, where the density is under 0.001 electrons per bohr³.", "The remaining notes are on the crystal's structure and ground state.", "The ground state's band edges weren't searched for again with spin–orbit coupling, so its gap with that may be too wide."]}, "run_times": {"this_property": ["Our DFT code, r²SCAN+rVV10 single point with Bader charges (52 atoms, 32 k-points): 35 s on 16 vCPUs (Intel Xeon)."]}}